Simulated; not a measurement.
{"formula": "CoO2", "space_group": "Pnnm", "property": "relaxed structure and formation energy", "method": {"name": "r²SCAN+U (U = 2.3 eV on Co)", "program": "dft", "known_error": "On oxides and halides with a U in our tests, it missed measured formation enthalpies by 0.03 eV per atom and volumes by 1% on average. Its competing phases and elements may have used any of our builds. Put on one zero, their energies agreed within 0.13 meV per atom in nine of ten, but about one magnetic run in fifty ended in another state."}, "notes": ["A learned potential took the relaxation's first steps, and DFT finished it. No distortion of lower symmetry was looked for, except any that an order of spins or orbitals brings, so the crystal may be unstable against one.", "The hull is built from a list of measured and predicted phases of these elements, in the same method. Most of those were relaxed by a learned potential and then loosely by DFT, which in a few left the potential's cell as it was.", "The energies of the metals with a U, and of O₂, F₂ and Cl₂, each have a shift that is fitted to measured formation enthalpies.", "The formation energy is relative to Co's fitted energy and O₂'s fitted energy.", "r²SCAN+U can choose the wrong magnetic order, or give one to a crystal that really has none."], "caution": "Some of these results are doubtful; see the notes after them.", "values": {"formation_energy_eV_per_atom": -0.89, "energy_above_hull_meV_per_atom": 128, "band_gap_eV": 0.0, "states_at_fermi_level_per_eV_per_atom": 0.02, "unenhanced_sommerfeld_coefficient_mJ_per_K2_per_mol_of_atoms": 0.05, "density_g_per_cm3": 6.03, "volume_Å3_per_atom": 8.35, "magnetic_order": "ferromagnetic", "kind_of_order_is_decided_in_this_method": true, "net_moment_μB_per_formula_unit": 1.0, "dimensions_of_bonding": 3, "is_polar": false, "nearest_neighbours_Å": {"Co–O": 1.86}, "neighbours": {"Co": "6 O at 1.86 Å [CoO₆ octahedron, angles 81 to 99°]", "O": "3 Co at 1.86 Å"}, "shortest_distances_of_other_pairs_Å": {"Co–Co": 2.82}, "lowest_mixture_of_other_formulas": [{"formula": "Co3O4", "space_group": "Fd-3m", "share_of_atoms": 0.778, "formation_energy_eV_per_atom": -1.309, "structure_is_from": "the Materials Project"}, {"formula": "O2", "share_of_atoms": 0.222}], "energy_above_that_mixture_meV_per_atom": 128}, "measured": ["Measured on CoO2 (Cm): volume 10.12 Å³/atom (diffraction)."], "structure": {"cell": {"a": 3.951, "b": 4.491, "c": 2.824}, "sites": [["Co", "2a", 0, 0, 0], ["O", "4g", 0.241, 0.3546, 0]], "relaxed_in": "r²SCAN+U (U = 2.3 eV on Co)", "before_relaxation": {"source": "a calculated one from the Open Quantum Materials Database", "space_group": "P4_2/mnm", "cell": {"a": 4.243, "c": 2.854}, "sites": [["Co", "2a", 0, 0, 0], ["O", "4f", 0.3032, 0.3032, 0]]}}, "notes_on_the_results": {"notes": ["The states at the Fermi level are averaged over about 0.1 eV. Its bands overlap so little that this average may be what gives it most of them, so they and the Sommerfeld coefficient are only rough.", "The crystal's relaxation began in space group P4_2/mnm with 6 atoms in the primitive cell, and didn't keep that symmetry.", "Through its 6 O, Co shares edges with 2 Co, and corners with 8 Co (Co–O–Co 126°).", "Another structure of this formula, in space group C2/m, lies 23 meV per atom above the crystal.", "Occupations of the d shells' natural orbitals, out of 1 for each spin, with U = 2.3 eV on Co: Co, majority 1.00, 0.99 × 2, 0.37, 0.36 and minority 0.98, 0.91, 0.84, 0.40, 0.37.", "It has no gap, as the valence and conduction bands overlap, by at least 0.15 eV.", "The crystal comes out as a metal with its U, which suits insulators: a U favours moments, and an order of charges or orbitals that would open a gap can be missed."]}, "run_times": {"relaxation_and_ground_state": ["The learned potential PET-OMat, first guess at the structure, which DFT may not use (6 atoms): 11 s on 4 vCPUs (AMD EPYC).", "r²SCAN+U single point, 28 runs: from 5 s (6 atoms, 160 k-points, spin-polarised) to 42 s (24 atoms, 128 k-points, spin-polarised, light settings) on 4 vCPUs (Intel Xeon), summing to 7.1 min.", "r²SCAN+U single point, 8 runs (spin-polarised): from 7 s to 13 s (both of those: 12 atoms, 256 k-points, light settings) on 16 vCPUs, summing to 80 s.", "r²SCAN+U search for the lowest filling of the orbitals, 2 runs (6 atoms, 54 k-points, spin-polarised, light settings): 10 to 45 s each on 4 vCPUs (Intel Xeon).", "r²SCAN+U relaxation (6 atoms, 700 k-points, spin-polarised, 5 steps): 18 s on 4 vCPUs (Intel Xeon).", "r²SCAN+U relaxation, 7 runs (spin-polarised): from 10 s (12 atoms, 180 k-points, 6 steps) to 53 s (24 atoms, 196 k-points, 5 steps) on 16 vCPUs, summing to 2.8 min.", "r²SCAN+U single point with band energies, 3 runs (6 atoms, 1,728 k-points, spin-polarised): from 12 s (bands at 1,065 k-points) to 21 s (bands at 668 k-points) on 16 vCPUs (AMD EPYC), summing to 46 s.", "r²SCAN+U single point with band energies, 3 runs (6 atoms, 1,728 k-points, spin-polarised): from 24 s (bands at 14 k-points) to 28 s (bands at 36 k-points) on 4 vCPUs (Intel Xeon), summing to 79 s.", "Together these used 2.0 vCPU-hours."]}}